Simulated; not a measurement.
{"formula": "La2Ni3AuGe4", "space_group": "P-4m2", "property": "plasma frequency and Fermi velocity", "method": {"name": "r²SCAN", "program": "The DFT code and BoltzTraP2 26.3.1", "known_error": "In our tests on 28 metals, its plasma frequencies missed the measured ones by 13% in the median and were mostly too high, most of all in the magnets Fe and FeSn, at 1.7 and 2.6 times the measured."}, "notes": ["BoltzTraP2 interpolated the bands from 288 irreducible k-points. The sums over the Fermi surface are at 300 K, without spin–orbit coupling. The plasma frequency is Drude's, unscreened. All electrons are taken to have one mean free path λ, which isn't calculated. Correlations that make electrons heavier are left out."], "structure": {"cell": {"a": 4.254, "c": 9.906}, "sites": [["La", "2g", 0, 0.5, 0.257], ["Ni", "1a", 0, 0, 0], ["Ni", "2g", 0, 0.5, 0.6148], ["Au", "1b", 0.5, 0.5, 0], ["Ge", "1c", 0.5, 0.5, 0.5], ["Ge", "1d", 0, 0, 0.5], ["Ge", "2g", 0, 0.5, 0.8563]], "relaxed_in": "r²SCAN", "starting_structure": "a calculated one from the Alexandria database"}, "values": {"plasma_frequency_eV": 4.53, "rms_fermi_velocity_1e5_m_per_s": 5.42, "resistivity_times_mean_free_path_1e-16_ohm_m2": 13.3, "lowest_plasma_frequency_eV": 3.71, "highest_plasma_frequency_eV": 4.89, "resistivity_times_mean_free_path_along_best_axis_1e-16_ohm_m2": 11.3, "resistivity_times_mean_free_path_along_worst_axis_1e-16_ohm_m2": 20.7}, "ground_state": {"method": "r²SCAN", "program": "dft", "energy_above_hull_meV_per_atom": 20, "magnetic_order": "none"}, "notes_on_the_results": {"notes": ["The plasma frequency is 4.89 eV in the ab plane and 3.71 along c, with a root mean square of 4.53. On their own k-mesh, these sums have 0.48 states per eV and atom at the Fermi level.", "The resistivity times λ is 11.3 × 10⁻¹⁶ Ω m² in the ab plane and 20.7 along c, with a harmonic mean of 13.3."]}, "run_times": {"this_property": ["r²SCAN single point with band energies (10 atoms, 256 k-points, bands at 50 k-points): 33 s on 4 vCPUs (AMD EPYC).", "r²SCAN single point with band energies, 4 runs (10 atoms, 256 k-points): from 16 s (bands at 126 k-points) to 35 s (bands at 320 k-points) on 16 vCPUs (AMD EPYC), summing to 1.8 min.", "BoltzTraP2, band interpolation and Boltzmann transport, 3 runs (10 atoms): from 4 s (6 bands, 50 irreducible k-points) to 7 s (7 bands, 288 irreducible k-points) on 4 vCPUs (AMD EPYC), summing to 16 s.", "Together these used 32 vCPU-minutes."]}}